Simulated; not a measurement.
{"formula": "La", "space_group": "Im-3m", "property": "surface energy and work function", "of": {"face": "(1 0 0)", "termination": "La, with La at 2.12 Å beneath it as cut"}, "method": {"name": "r²SCAN on a slab", "program": "dft", "known_error": "In our r²SCAN tests on four faces of Fe and Ni, work functions were 0.25 to 1.0 eV too low, and Fe's mean surface energy matched measurement; other magnets' are untested."}, "notes": ["The slab was started in the crystal's magnetic order, and no other was tried at the face.", "The surface stress is rough: in our test on one face of a metal, it went from 0.8 to 1.9 N/m with the mesh and the thickness.", "The moments are sizes, for each element's outermost atoms, however deep those lie. Each is within a sphere whose radius is about 0.4 of its atom's shortest bond, so a change in that bond at the face changes the value by that alone.", "The cut breaks 33.3 La–La (3.68 to 4.25 Å) bonds per nm², for the two new faces together.", "The slab is bare and stoichiometric. A learned potential (PET-OMat) chose its cut and starting positions, from which r²SCAN relaxed it, with its middle held. A reconstruction may have been missed, and no other thickness was tried."], "caution": "The crystal's structure or ground state is in some doubt; see the notes after the results.", "values": {"surface_energy_J_per_m2": 0.64, "work_function_eV": 2.65, "tensile_surface_stress_averaged_over_directions_N_per_m": 2.4, "outer_atoms_move_out_from_slab_middle_A": {"La": 0.32}, "moment_within_spheres_of_topmost_atoms_μB": {"La": 0.45}, "their_moment_within_spheres_in_the_crystal_μB": {"La": 0.34}}, "measured": ["Measured on La (P63/mmc): work function 3.3 eV (thermal work function).", "Measured on La (A3 (hexagonal), P63/mmc): work function 3.3 eV (thermionic emission)."], "structure": {"cell": {"a": 4.246}, "sites": [["La", "2a", 0, 0, 0]], "relaxed_in": "r²SCAN", "starting_structure": "a calculated one from the Materials Project", "slab": {"atoms": 7, "thickness_A": 14.9, "surface_cell": {"a": 4.25, "b": 4.25, "gamma": 90.0}}}, "ground_state": {"method": "r²SCAN", "program": "dft", "energy_above_hull_meV_per_atom": 102, "magnetic_order": "ferromagnetic"}, "notes_on_the_results": {"notes": ["The remaining notes are on the crystal's structure and ground state.", "Another structure of this formula, a measured one (COD 9008525) in space group P6_3/mmc, lies 102 meV per atom below the crystal.", "DFT often gives a metal weak moments that the real one lacks, so this one's may not be real."]}, "run_times": {"this_property": ["The learned potential PET-OMat, first guess at the structure, which DFT may not use (1 atom): 7 s on 4 vCPUs (AMD EPYC).", "The learned potential PET-OMat, screening and relaxations of candidate slabs, 2 runs (at most 96 atoms): 24 s (1 face) and 58 s (7 faces) on 16 vCPUs (AMD EPYC).", "r²SCAN relaxation in a fixed cell (7 atoms, 81 k-points, spin-polarised, cell with vacuum, 11 steps): 52 s on 16 vCPUs (AMD EPYC).", "r²SCAN single point, 2 runs (spin-polarised): 34 s (1 atom, 5,239 k-points) and 75 s (7 atoms, 169 k-points, cell with vacuum) on 4 vCPUs (AMD EPYC).", "Together these used 43 vCPU-minutes."]}}